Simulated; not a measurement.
{"material": "amorphous SiO₂/largely crystalline HfO₂ with an oxide layer of 75% Rb and 25% Y", "family": "dipole layers between amorphous silica and largely crystalline hafnia", "design": {"dopant": "Rb", "codopant": "Y", "share": 25}, "added_cations_1e14_per_cm2": {"Rb": 5.44, "Y": 1.81}, "method": "Learned potentials made this structure. NEP89 quenched the two films, and PET-MAD relaxed them, and then, with every mass set to 25 u, melted the middle of the stack at 5000 K, held it at 3200 K for 4.5 ps, cooled it to 1400 K in 9 ps and then to 100 K, and relaxed it. r²SCAN at 500 eV (PAW, Γ point, dipole correction) then relaxed it for up to 12 steps, towards 0.12 eV/Å. Atoms tagged 0 stayed where the potentials put them, and those tagged 2 moved as one body. The undoped stacks' and crystalline oxides' values were calculated beforehand in the DFT code, with the same PAW files. A threshold shift is the vacuum step of a blank, which is the same stack with a layer of HfO₂, less this stack's.", "check_against_measurements": "This method missed its check: for six elements, differences between mean shifts were 0.32 V off, where 0.25 was allowed and predicting no change gives 0.44. That supports a large change's direction, and not its size. The other quantities are unchecked. No measured shift was compared for Rb. Measured with Y alone, in other stacks: −0.14 V for 0.1 nm of its oxide, and −0.22 V for 0.7 nm (Zheng et al., IEEE Transactions on Electron Devices, 2022).", "limits": "There is no silicon channel, gate metal or fixed charge, and the layer was put at the interface by hand. The potentials have no explicit long-range electrostatics. PET-MAD's energies favour large dipoles more than r²SCAN's do, so it probably exaggerates differences between layers. The slab's free faces can set its gap. The melt's height is fixed by an assumed volume for each oxide, which the added thickness mostly repeats.", "note": "This is one small glass. Its step scatters from glass to glass by 0.6 to 1.2 V, depending on the layer, so only the mean of many is a prediction. A state's shares are as the DFT code divides it among the atoms, and another division would give other shares.", "zero_of_the_shifts": "The blank only adds HfO₂ to HfO₂, which should shift nothing, yet its vacuum step lies 0.26 ± 0.05 V from that of the stack with no layer, for an unknown cause. So the zero of these shifts is unsure by about that much, and those from the blank were mostly more negative than the measured ones.", "threshold_shift_of_all_cells_V": {"mean": -1.668, "standard_error": 0.107, "cells": 122, "mean_from_the_stack_with_no_layer": -1.406}, "r2SCAN": {"vacuum_step_hafnia_less_silica_eV": -0.379, "slab_gap_eV": 3.741, "highest_filled_state_shares": {"Si": 0.0, "O": 0.94, "Hf": 0.03, "Rb": 0.02, "Y": 0.01}, "lowest_empty_state_shares": {"Si": 0.05, "O": 0.44, "Hf": 0.07, "Rb": 0.44, "Y": 0.01}, "threshold_shift_V": -1.222, "largest_force_left_eV_per_angstrom": 0.106, "dopants": {"Rb": {"effective_coordination_number": 5.5, "oxygen_bond_angstrom": 2.862, "share_of_its_oxygens_on_Si": 0.62, "share_of_its_oxygens_on_Hf": 0.48}, "Y": {"effective_coordination_number": 5.64, "oxygen_bond_angstrom": 2.291, "share_of_its_oxygens_on_Si": 0.42, "share_of_its_oxygens_on_Hf": 0.67}}, "Si_O_Si_bridges": 43, "oxygens_on_one_Si": 10, "O_O_bonds": 0}, "structure_from_the_learned_potentials": {"cell_angstrom": [10.5, 10.5, 29.0], "elements": "Si Si Si Si O Si O O O O O O O O Si O Si O O O O Si Si O Si O Si Si O Si O Si O O Si O O Si Si O Si O O O Si O Si O O O O O O O O Si O O O Si O O O O O O Si O O O Si O O O O Hf Hf Hf O O Hf O Hf O Hf O O Hf O O Hf Hf O O Hf Hf O O Hf Hf O O O O Hf O O Hf O Hf O O Hf O O O O O O O Hf O O O O Hf Hf O O O O O Hf Hf O O O O O O O O Hf Hf O O Rb Rb O Rb Rb O Rb O Y O Rb Y", "tags": "10110101010010101001100110010000001010010001110011011111001011010101111012222222211112211112212111111122111221212121221211121121221112221212222211111111111111", "positions_angstrom": [[5.143, 1.097, 11.08], [0.029, 0.477, 6.226], [1.839, 5.026, 11.056], [1.402, 1.125, 9.949], [0.359, 4.674, 5.587], [9.526, 2.51, 11.07], [9.82, 3.483, 7.609], [9.22, 0.982, 11.475], [0.684, 6.24, 7.796], [6.766, 1.036, 11.032], [0.181, 1.954, 5.574], [3.672, 9.9, 7.878], [0.127, 7.535, 10.079], [10.15, 7.222, 5.598], [4.396, 3.866, 9.524], [7.643, 7.976, 5.676], [10.389, 6.156, 9.19], [6.54, 6.491, 7.474], [8.519, 3.264, 5.306], [4.692, 10.297, 10.224], [2.203, 6.565, 11.35], [5.299, 6.483, 8.486], [2.772, 0.63, 7.277], [9.37, 3.196, 12.554], [8.002, 10.467, 11.17], [7.267, 3.893, 7.528], [9.726, 9.904, 8.747], [9.439, 0.411, 16.086], [4.418, 3.445, 7.977], [9.18, 8.419, 6.102], [9.658, 9.838, 5.427], [4.358, 3.107, 6.407], [4.987, 6.878, 5.395], [2.139, 1.494, 8.505], [9.281, 3.145, 14.263], [1.559, 10.446, 6.434], [2.495, 2.671, 14.214], [0.732, 6.16, 6.166], [6.57, 6.749, 5.886], [5.142, 7.95, 9.181], [3.713, 6.039, 6.058], [9.44, 8.628, 7.721], [3.912, 6.239, 7.662], [4.913, 2.604, 10.397], [4.014, 9.177, 9.293], [1.577, 4.317, 12.46], [8.556, 4.02, 8.483], [9.779, 0.637, 7.671], [4.692, 1.048, 12.622], [2.35, 0.982, 11.208], [2.232, 6.563, 5.665], [1.429, 8.935, 12.256], [5.397, 5.241, 9.59], [7.77, 9.31, 12.197], [8.497, 3.272, 9.969], [1.566, 8.039, 10.961], [7.074, 5.351, 5.235], [8.817, 5.601, 8.806], [7.92, 3.847, 14.651], [9.993, 3.36, 5.998], [0.471, 5.005, 10.165], [0.416, 2.393, 10.269], [3.708, 4.437, 5.71], [0.545, 10.218, 9.638], [3.584, 1.677, 6.318], [0.303, 10.057, 16.008], [7.146, 3.866, 5.904], [3.0, 4.324, 10.166], [2.655, 8.561, 9.855], [8.388, 9.863, 9.665], [1.693, 4.056, 14.073], [5.812, 2.971, 5.673], [0.16, 3.932, 14.696], [0.696, 6.609, 23.712], [7.699, 6.609, 23.705], [4.198, 10.49, 22.234], [5.948, 2.655, 23.335], [7.698, 10.492, 22.236], [5.948, 4.125, 21.942], [9.45, 6.654, 21.749], [9.447, 2.654, 23.341], [4.21, 0.275, 20.173], [3.912, 9.489, 17.044], [3.686, 10.348, 15.328], [0.763, 9.518, 18.071], [5.949, 6.653, 21.749], [9.449, 4.126, 21.951], [3.271, 6.335, 16.256], [4.66, 7.758, 16.143], [2.51, 0.163, 18.078], [5.81, 6.861, 19.691], [7.699, 5.24, 22.232], [7.694, 3.802, 23.762], [6.051, 5.492, 18.298], [0.698, 5.242, 22.237], [7.741, 9.677, 18.152], [2.52, 5.668, 18.038], [7.77, 5.57, 20.186], [7.672, 4.154, 18.702], [2.515, 1.564, 19.591], [9.463, 0.584, 17.812], [2.203, 8.203, 17.159], [2.445, 1.406, 21.752], [2.447, 9.378, 21.951], [9.498, 1.693, 19.641], [7.666, 2.726, 20.079], [9.29, 3.088, 18.13], [0.696, 10.492, 22.238], [5.95, 1.402, 21.752], [4.272, 4.148, 18.415], [2.444, 6.656, 21.754], [0.67, 5.582, 20.062], [4.198, 5.241, 22.233], [9.445, 8.463, 18.044], [4.2, 6.607, 23.708], [7.747, 0.215, 19.91], [9.447, 9.377, 21.946], [4.199, 3.8, 23.76], [4.187, 7.93, 19.186], [5.949, 9.374, 21.945], [5.834, 1.438, 19.618], [0.736, 2.702, 19.871], [4.405, 4.781, 16.437], [0.697, 1.36, 23.712], [5.783, 10.372, 17.925], [9.444, 6.945, 19.508], [2.448, 2.654, 23.338], [8.047, 10.054, 16.081], [7.696, 9.051, 23.762], [0.695, 9.052, 23.763], [9.244, 5.631, 18.067], [0.844, 8.05, 19.56], [2.474, 6.924, 19.641], [2.447, 7.905, 23.339], [4.199, 9.049, 23.762], [0.698, 3.802, 23.765], [0.603, 0.189, 19.931], [7.698, 1.36, 23.711], [4.131, 5.462, 20.108], [4.197, 1.358, 23.707], [2.448, 4.127, 21.949], [9.447, 1.405, 21.755], [5.948, 7.903, 23.335], [9.447, 7.904, 23.335], [4.258, 2.72, 19.913], [2.593, 3.011, 18.068], [6.587, 3.837, 12.263], [5.306, 2.324, 15.446], [6.013, 2.921, 18.104], [0.247, 7.781, 14.419], [7.168, 6.215, 15.9], [2.208, 5.458, 14.789], [6.108, 9.503, 14.186], [9.403, 1.644, 15.009], [2.669, 0.651, 13.345], [7.374, 8.002, 19.246], [7.587, 7.289, 10.638], [0.681, 4.213, 18.32]]}, "structure_after_r2SCAN": {"cell_angstrom": [10.5, 10.5, 29.0], "elements": "Si Si Si Si O Si O O O O O O O O Si O Si O O O O Si Si O Si O Si Si O Si O Si O O Si O O Si Si O Si O O O Si O Si O O O O O O O O Si O O O Si O O O O O O Si O O O Si O O O O Hf Hf Hf O O Hf O Hf O Hf O O Hf O O Hf Hf O O Hf Hf O O Hf Hf O O O O Hf O O Hf O Hf O O Hf O O O O O O O Hf O O O O Hf Hf O O O O O Hf Hf O O O O O O O O Hf Hf O O Rb Rb O Rb Rb O Rb O Y O Rb Y", "tags": "10110101010010101001100110010000001010010001110011011111001011010101111012222222211112211112212111111122111221212121221211121121221112221212222211111111111111", "positions_angstrom": [[5.144, 1.066, 11.086], [0.029, 0.477, 6.226], [1.852, 4.911, 10.926], [1.352, 1.116, 9.917], [0.359, 4.674, 5.587], [9.476, 2.567, 11.021], [9.82, 3.483, 7.609], [9.214, 1.065, 11.54], [0.684, 6.24, 7.796], [6.75, 0.817, 11.247], [0.181, 1.954, 5.574], [3.672, 9.9, 7.878], [0.138, 7.476, 10.091], [10.15, 7.222, 5.598], [4.494, 3.832, 9.516], [7.643, 7.976, 5.676], [10.385, 6.132, 9.168], [6.54, 6.491, 7.474], [8.519, 3.264, 5.306], [4.695, 10.291, 10.186], [2.198, 6.44, 11.308], [5.299, 6.483, 8.486], [2.772, 0.63, 7.277], [9.275, 3.416, 12.418], [8.122, 10.423, 11.224], [7.267, 3.893, 7.528], [9.726, 9.904, 8.747], [9.713, 0.282, 15.288], [4.418, 3.445, 7.977], [9.18, 8.419, 6.102], [9.658, 9.838, 5.427], [4.358, 3.107, 6.407], [4.987, 6.878, 5.395], [2.139, 1.494, 8.505], [9.315, 3.231, 14.108], [1.559, 10.446, 6.434], [2.366, 2.52, 14.093], [0.732, 6.16, 6.166], [6.57, 6.749, 5.886], [5.159, 7.953, 9.169], [3.713, 6.039, 6.058], [9.44, 8.628, 7.721], [3.912, 6.239, 7.662], [5.089, 2.579, 10.351], [4.016, 9.165, 9.279], [1.49, 4.034, 12.196], [8.556, 4.02, 8.483], [9.779, 0.637, 7.671], [4.521, 1.068, 12.532], [2.256, 0.939, 11.177], [2.232, 6.563, 5.665], [1.5, 8.829, 12.218], [5.438, 5.242, 9.581], [8.164, 9.166, 12.161], [8.417, 3.254, 9.926], [1.6, 7.935, 10.922], [7.074, 5.351, 5.235], [8.817, 5.601, 8.806], [8.023, 3.907, 14.731], [9.993, 3.36, 5.998], [0.502, 4.927, 10.027], [0.319, 2.36, 10.155], [3.708, 4.437, 5.71], [0.555, 10.17, 9.608], [3.584, 1.677, 6.318], [0.664, 10.109, 15.065], [7.146, 3.866, 5.904], [3.078, 4.255, 10.115], [2.687, 8.47, 9.827], [8.395, 9.939, 9.658], [1.693, 3.922, 13.801], [5.812, 2.971, 5.673], [0.211, 3.977, 14.572], [0.956, 6.537, 22.767], [7.959, 6.537, 22.76], [4.459, 10.418, 21.289], [6.208, 2.583, 22.39], [7.958, 10.42, 21.291], [6.208, 4.053, 20.997], [9.711, 6.582, 20.804], [9.708, 2.582, 22.396], [4.492, 0.209, 19.189], [4.211, 9.348, 16.593], [3.767, 10.129, 14.875], [0.993, 9.439, 17.385], [6.21, 6.581, 20.804], [9.709, 4.053, 21.006], [3.531, 6.309, 15.468], [4.932, 7.729, 15.483], [2.694, 0.087, 17.298], [6.087, 6.736, 18.77], [7.959, 5.168, 21.287], [7.954, 3.73, 22.817], [6.302, 5.422, 17.33], [0.959, 5.17, 21.292], [8.026, 9.569, 17.309], [2.841, 5.525, 17.179], [8.034, 5.453, 19.197], [7.946, 4.063, 17.589], [2.788, 1.563, 18.687], [9.764, 0.419, 16.986], [2.444, 8.021, 16.653], [2.705, 1.334, 20.807], [2.707, 9.306, 21.006], [9.758, 1.664, 18.728], [7.934, 2.684, 19.06], [9.58, 2.954, 17.145], [0.956, 10.42, 21.293], [6.21, 1.33, 20.807], [4.544, 4.095, 17.514], [2.705, 6.584, 20.809], [0.928, 5.511, 19.053], [4.458, 5.169, 21.288], [9.752, 8.32, 17.141], [4.46, 6.535, 22.762], [8.021, 0.146, 19.024], [9.707, 9.305, 21.001], [4.459, 3.728, 22.815], [4.481, 7.887, 18.343], [6.209, 9.302, 21.0], [6.124, 1.409, 18.697], [1.004, 2.662, 18.886], [4.66, 4.764, 15.475], [0.958, 1.288, 22.768], [6.106, 10.319, 17.052], [9.713, 6.79, 18.593], [2.708, 2.582, 22.393], [8.394, 9.825, 15.254], [7.957, 8.979, 22.817], [0.955, 8.98, 22.818], [9.517, 5.543, 17.083], [1.039, 8.018, 18.866], [2.678, 6.879, 18.696], [2.707, 7.833, 22.394], [4.459, 8.977, 22.816], [0.958, 3.73, 22.82], [0.822, 0.139, 19.093], [7.958, 1.287, 22.766], [4.409, 5.412, 19.178], [4.458, 1.286, 22.762], [2.708, 4.055, 21.004], [9.708, 1.333, 20.81], [6.209, 7.831, 22.39], [9.707, 7.831, 22.39], [4.533, 2.69, 19.027], [2.915, 2.916, 17.118], [6.373, 3.939, 12.493], [5.055, 2.083, 14.925], [6.242, 2.841, 17.181], [0.069, 7.564, 14.114], [7.432, 6.56, 15.178], [2.255, 5.402, 14.229], [6.088, 9.543, 13.684], [9.498, 1.635, 14.43], [2.404, 0.388, 13.31], [7.626, 7.896, 18.294], [7.587, 7.31, 10.528], [0.942, 4.111, 17.251]]}, "run_times": ["melt and quench of 2 cells with the learned potential PET-MAD, 64 runs (158 atoms): 3,027 to 5,849 s each on 4 vCPUs (AMD EPYC).", "r²SCAN relaxation, 123 runs (158 atoms): 144 to 1,060 s each on 16 vCPUs (AMD EPYC, Intel Xeon).", "HSE06 single point, 4 runs (158 atoms): 428 to 952 s each on 16 vCPUs (AMD EPYC, Intel Xeon)."]}